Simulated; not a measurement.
{"formula": "HfCu2As2", "space_group": "P-3m1", "property": "relaxed structure and formation energy", "method": {"name": "r²SCAN", "program": "dft", "known_error": "On compounds other than oxides and halides in our tests, it missed measured formation enthalpies by 0.06 eV per atom and volumes by 1.6% on average. Its competing phases and elements may have used any of our builds. Put on one zero, their energies agreed within 0.13 meV per atom in nine of ten, but about one magnetic run in fifty ended in another state."}, "notes": ["A learned potential took the relaxation's first steps, and DFT finished it. No distortion of lower symmetry was looked for, except any that an order of spins or orbitals brings, so the crystal may be unstable against one.", "The values with spin–orbit coupling rest on a further run, with no atom moved. All the others leave it out.", "The hull is built from a list of measured and predicted phases of these elements, in the same method. Most of those were relaxed by a learned potential and then loosely by DFT, which in a few left the potential's cell as it was.", "In our tests the cohesive energies of 22 transition metals missed by 0.4 eV per atom on average, and a compound carries its elements' errors in proportion.", "The states at the Fermi level are averaged over about 0.1 eV.", "The formation energy is relative to hcp Hf, fcc Cu and black As (not its usual form).", "Our list of phases has no other structure of this formula, so none was compared."], "structure": {"cell": {"a": 3.924, "c": 6.348}, "sites": [["Hf", "1a", 0, 0, 0], ["Cu", "2d", "1/3", "2/3", 0.3679], ["As", "2d", "1/3", "2/3", 0.7567]], "relaxed_in": "r²SCAN", "before_relaxation": {"source": "a calculated one from the Alexandria database", "space_group": "P-3m1", "cell": {"a": 3.956, "c": 6.374}, "sites": [["Hf", "1a", 0, 0, 0], ["Cu", "2d", "1/3", "2/3", 0.3644], ["As", "2d", "1/3", "2/3", 0.7572]]}}, "values": {"formation_energy_eV_per_atom": -0.495, "energy_above_hull_meV_per_atom": 10, "cohesive_energy_eV_per_atom": 4.47, "band_gap_eV": 0.0, "states_at_fermi_level_per_eV_per_atom": 0.12, "unenhanced_sommerfeld_coefficient_mJ_per_K2_per_mol_of_atoms": 0.28, "density_g_per_cm3": 8.94, "volume_Å3_per_atom": 16.93, "magnetic_order": "none", "formation_energy_with_spin_orbit_eV_per_atom": -0.493, "band_gap_with_spin_orbit_eV": 0.0, "states_at_fermi_level_with_spin_orbit_per_eV_per_atom": 0.12, "dimensions_of_bonding": 3, "is_polar": false, "nearest_neighbours_Å": {"Cu–As": 2.4, "Hf–As": 2.74}, "neighbours": {"Hf": "6 As at 2.74 Å and 6 Cu at 3.25 Å [HfAs₆ octahedron]", "Cu": "4 As (3 at 2.40 and 1 at 2.47 Å), 3 Cu at 2.82 Å and 3 Hf at 3.25 Å [CuAs₄ tetrahedron]", "As": "4 Cu (3 at 2.40 and 1 at 2.47 Å) and 3 Hf at 2.74 Å"}, "shortest_distances_of_other_pairs_Å": {"Hf–Hf": 3.92}, "lowest_mixture_of_other_formulas": [{"formula": "HfAs2", "space_group": "Pnma", "share_of_atoms": 0.6, "formation_energy_eV_per_atom": -0.842, "structure_is_from": "the Materials Project"}, {"formula": "Cu", "share_of_atoms": 0.4}], "energy_above_that_mixture_meV_per_atom": 10}, "notes_on_the_results": {"notes": ["Through its 6 As, Hf shares edges with 6 Hf and 6 Cu, and corners with 12 Cu. Through its 4 As, Cu shares edges with 3 Hf and 3 Cu, and corners with 6 Hf and 6 Cu (Cu–As–Cu 110°).", "The relaxed crystal is itself among the listed phases, one built by analogy with a form of HfCu₂P₂.", "No lower state came from starting with parallel spins.", "Its electrons could fill whole bands, but these overlap the next by at least 0.71 eV."]}, "run_times": {"relaxation_and_ground_state": ["The learned potential PET-MAD, first guess at the structure, which DFT may not use (5 atoms): 9 s on 4 vCPUs (AMD EPYC).", "r²SCAN single point, 5 runs (5 atoms): from 7 s (450 k-points, light settings) to 13 s (1,352 k-points) on 4 vCPUs (AMD EPYC), summing to 48 s.", "r²SCAN relaxation (5 atoms, 450 k-points, 5 steps): 12 s on 4 vCPUs (AMD EPYC).", "r²SCAN single point with band energies (5 atoms, 600 k-points, bands at 323 k-points): 15 s on 4 vCPUs (AMD EPYC).", "r²SCAN single point with density of states (5 atoms, 288 k-points, 2,304-point k-mesh for the density of states): 17 s on 4 vCPUs (AMD EPYC).", "r²SCAN+SOC single point with density of states (5 atoms, 288 k-points, 2,304-point k-mesh for the density of states): 11 s on 16 vCPUs (AMD EPYC).", "Together these used 9.7 vCPU-minutes."]}}